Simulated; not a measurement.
{"formula": "Zr3N2", "space_group": "R-3m", "property": "Bader charges", "method": {"name": "r²SCAN, with Bader's analysis of the density", "program": "our DFT code", "known_error": "In our tests on over 100 crystals, our DFT code's and VASP's mean charges of an element differed by 0.01 e in the median, and by about 0.3 e at most, in perchlorates, where our DFT code's match a calculation with all the electrons."}, "notes": ["A Bader charge is not an oxidation state: in a salt it's usually smaller, and in an alloy it also counts how the atoms share the space.", "Our own script averages the atoms' charges, and gives any maximum of the density on a bond between two like atoms of a non-metal or metalloid to those atoms.", "Electrons between the atoms, as in an electride, count as an atom's unless the density has a maximum there."], "caution": "Some of these results are doubtful; see the notes after them.", "structure": {"cell": {"a": 3.266, "c": 23.648}, "sites": [["Zr", "3a", 0, 0, 0], ["Zr", "6c", 0, 0, 0.2222], ["N", "6c", 0, 0, 0.3885]], "relaxed_in": "r²SCAN", "starting_structure": "a calculated one from the Alexandria database"}, "values": {"mean_charges_e": {"Zr": null, "N": -1.93}, "mean_basin_volumes_Å3": {"Zr": 15.2, "N": 12.6}, "electrons_outside_the_atoms_per_formula_unit": null}, "ground_state": {"method": "r²SCAN", "program": "our DFT code", "energy_above_hull_meV_per_atom": 14, "magnetic_order": "none"}, "notes_on_the_results": {"notes": ["The density has maxima away from the nuclei, whose 0.36 electrons per formula unit belong to no atom.", "Some are so faint that a small change of the density could remove them. Zr has +1.41 e with them and about +1.29 without, so its charge is not settled.", "The basins leave out 3% of the cell, where the density is under 0.001 electrons per bohr³ or belongs to no atom."]}, "run_times": {"this_property": ["Our DFT code, r²SCAN single point with Bader charges (5 atoms, 1,350 k-points): 18 s on 4 vCPUs (AMD EPYC)."]}}